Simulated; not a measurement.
{"formula": "NiPd2Pt2", "space_group": "R-3m", "property": "magnetocrystalline anisotropy and orbital moments", "method": {"name": "r²SCAN with spin–orbit coupling, in the projected form, by second variation, summed by tetrahedra", "program": "dft", "known_error": "On 20 ferromagnetic metals in our tests, given their measured structures and orders, it had the measured easy direction for 16 and the anisotropy constant within a factor of two for 10, but another order can reverse its sign. r²SCAN has no unique form for spins that can tilt. On 60 random magnets with small cells, in the DFT code but with smearing, older PAW data and coarser k-meshes, the spin–orbit part in its multicollinear form, which we trust less, differed from the projected form's by a median of 21%, and had the other sign for 6. In the projected form, second variation came within 10% of self-consistent runs for 56 of the 58 of those that had both."}, "notes": ["The anisotropy field is 2K/M, the magnetic hardness is √(K/μ₀M²), and the bound on the energy product is for a coercivity as large as that field.", "With so heavy an element, second variation can be a third off a self-consistent result.", "The anisotropy is for 0 K, and includes the dipolar energy. We haven't tested the orbital moments against measurements.", "The remaining notes are on the crystal's structure and ground state.", "r²SCAN can give a metal moments that are too large, or that the real one lacks, and can choose the wrong order."], "caution": "The crystal's structure or ground state is in some doubt; see the notes after the results.", "structure": {"cell": {"a": 2.739, "c": 33.359}, "sites": [["Ni", "3a", 0, 0, 0], ["Pd", "6c", 0, 0, 0.1324], ["Pt", "6c", 0, 0, 0.395]], "relaxed_in": "r²SCAN", "starting_structure": "a calculated one from the Alexandria database"}, "values": {"anisotropy_constant_MJ_per_m3": 2.67, "anisotropy_energy_meV_per_magnetic_atom": 1.2, "easy_axis": "c", "direction_is_clear_of_the_k_point_error": true, "anisotropy_field_T": 17, "magnetic_hardness_parameter": 4.75, "bound_on_the_energy_product_kJ_per_m3": 30, "spin_magnetisation_T": 0.39, "orbital_moments_μB": {"spins along c": {"Ni": 0.044, "Pd": 0.041, "Pt": 0.053}, "spins along a": {"Ni": 0.0, "Pd": 0.027, "Pt": 0.085}}}, "ground_state": {"method": "r²SCAN", "program": "dft", "energy_above_hull_meV_per_atom": 10, "magnetic_order": "ferromagnetic"}, "notes_on_the_results": {"notes": ["Spin–orbit coupling is added to the collinear state by second variation. In r²SCAN the spin moments within atomic spheres are Ni 1.17, Pd 0.35, Pt 0.32 μB. The magnetic atoms are taken to be those of Ni.", "The easy axis is c. Spins at right angles to it, along a, cost 1.20 meV per magnetic atom more, so K = 2.67 MJ/m³, to within about 0.11 from the k-points and how they are summed.", "In meV per magnetic atom, the energy along a less that along c is made of +1.27 from spin–orbit coupling in second variation with smearing, −0.05 from removing the smearing and −0.01 from the dipolar fields between the atoms (without a sample's shape). Half the change in each element's spin–orbit energy is Ni +0.68, Pd −0.63, Pt +1.08. That splits what two elements cause together equally between them, and would add up to the first part if second order were exact.", "Orbital moments are means over a site's atoms, projected on orthogonalised (Löwdin) atomic orbitals, in second variation, and positive where parallel to the atom's spin.", "The dipolar part is summed over the spin density of the run without spin–orbit coupling. It leaves out each atom's field on itself, taking an atom to be all the points that lie nearest to it.", "In its projected form, r²SCAN sees the spin density only along the direction that is being tested, so a tilt of the spins away from that direction has no exchange field.", "The finest k-mesh has 18,225 points. The directions' energies are summed on it by tetrahedra, which have no smearing but converge more slowly with the k-mesh. The density, the spin and orbital moments and the elements' shares have a Gaussian smearing of 0.1 eV. The PAW data and the cutoff, of 627 eV, are the defaults of the DFT code.", "The remaining notes are on the crystal's structure and ground state.", "Another structure of this formula, one built by analogy with a form of CoPd₂Pt₂, in space group I4/mmm, lies 10 meV per atom below the crystal."]}, "run_times": {"this_property": ["r²SCAN single point (5 atoms, 675 k-points, spin-polarised): 51 s on 4 vCPUs (Intel Xeon).", "NumPy and SciPy, dipolar sum over the spin density: 8 s on 4 vCPUs (Intel Xeon).", "r²SCAN single point with force-theorem magnetic anisotropy, continued from the converged state, 2 runs (5 atoms, 675 k-points, spin-polarised): 2.9 min (5,400-point k-mesh for the non-self-consistent bands) and 5.4 min (18,225-point k-mesh for the non-self-consistent bands) on 4 vCPUs (Intel Xeon).", "Together these used 37 vCPU-minutes."]}}